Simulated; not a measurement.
{"formula": "CuGa2AsSe2", "space_group": "I-4m2", "property": "point defect", "of": {"defect": "Mg on Cu's site"}, "method": {"name": "r²SCAN supercell at one k-point, searched from several starting structures in PBEsol, corrected for its size, and set against HSE06's band edges", "program": "VASP 6.6.1, with our DFT code for the band edges and the permittivity, and pydefect 0.10.1 for the correction", "known_error": "Twenty donors' levels were 0.15 eV from measured ones on average, but the seven deeper than 0.1 eV were 0.4 off and the worst 1.4; formation energies were 0.5 eV off for Schottky and Frenkel pairs, nearly all in halides, and a like calculation of neutral oxygen vacancies was 0.8 eV off."}, "notes": ["The remaining notes are on the crystal's structure and ground state.", "r²SCAN puts Cu's and Ag's filled d levels too high, so such a compound's gap is typically 0.6 to 1.1 eV too narrow, and can close."], "caution": "Some of these results are doubtful; see the notes after them.", "structure": {"cell": {"a": 3.963, "c": 16.921}, "sites": [["Cu", "2a", 0, 0, 0], ["Ga", "4e", 0, 0, 0.3337], ["As", "2c", 0, 0.5, 0.25], ["Se", "4f", 0, 0.5, 0.5803]], "relaxed_in": "r²SCAN", "starting_structure": "a calculated one, made by putting other elements into a structure from the Materials Project or the Crystallography Open Database and relaxing it with the learned potential PET-OMat"}, "values": {"host_band_gap_eV": 0.89, "stable_charges": [1, 0], "transition_levels": [{"charges": "+1/0", "above_valence_band_eV": 0.88, "below_conduction_band_eV": 0.01, "kind": "shallow donor"}], "formation_energy_with_fermi_level_at_valence_band_top_eV": {"+1": -0.16, "0": 0.71}, "formation_energy_with_fermi_level_in_mid_gap_eV": 0.28, "growth_for_these_energies": {"favours_the_defect": "most", "chemical_potentials_from_elements_at_0_K_eV": {"Mg": -2.03, "Cu": 0.0}, "in_equilibrium_with": ["the phases into which the crystal would decompose, in its place", "solid GaAs from the Materials Project", "solid GaSe from the Materials Project", "solid MgSe from the Materials Project"]}}, "ground_state": {"method": "r²SCAN", "program": "our DFT code", "energy_above_hull_meV_per_atom": 12, "magnetic_order": "none"}, "notes_on_the_results": {"notes": ["Charges from +1 to −1 were calculated, in a supercell of 54 atoms whose images lie 11.9 Å apart. There, at one mean-value k-point, away from Γ, VASP relaxed seven defect structures with PBEsol, and then, with r²SCAN, the best at each charge that the defect held. A relaxation stops, often at its first step in the second functional, once it is predicted to gain under 4 meV more in the first or 8 meV in the second, and that gain is counted. One that runs out of steps may have up to 50 meV left. The size correction (after Kumagai and Oba) uses a static permittivity of 11.2 to 12.2 by axis, from our DFT code's perturbation theory with r²SCAN. That functional gives this crystal a direct gap of only 0.19 eV, so the permittivity is a rough one, from a coarse k-mesh that avoids the points of high symmetry.", "Aligned by the mean electrostatic potential, HSE06's valence-band top lies 0.51 eV below r²SCAN's, and its conduction-band bottom 0.19 eV above r²SCAN's, whose gap is 0.19 eV with the supercell's settings. Unless it is said below, a deep level stays put while those edges move, so its depth changes by that edge's shift.", "The level (+1/0) is shallow: no deeper state of its electron was found by a search that began in PBEsol, and a hydrogen-like model with a calculated band mass of 0.086 free-electron masses binds it by under 0.01 eV.", "At a charge of +1, it has 4 Se at 2.52 Å, where Cu had 4 Se at 2.40 Å.", "These energies put the crystal 12 meV per atom above its competing phases of other formulas, which is within the functional's error, so it is taken as level with them, which narrows the chemical potentials' range or fixes them.", "At a charge of −1 the extra electrons spread widely from each of the search's usual starting structures that settled in PBEsol, whose conduction band lies too low. So three distorted starting structures were relaxed again at a k-point where that band lies 0.61 eV higher. None gave a settled structure with those electrons localised in the gap. A DX centre isn't ruled out.", "With the Fermi level less than 0.16 eV above the valence-band top its energy is below zero, so it would form until it had pushed the Fermi level back.", "With so narrow a gap in r²SCAN the bands are far from parabolic, so the band mass is rough, and so is a shallow level's depth. Only the nearest neighbours are listed, so longer bonds may be left out."]}, "run_times": {"this_property": ["Our DFT code, r²SCAN single point (6 atoms, 64 k-points): 6 s on 4 vCPUs (AMD EPYC).", "Our DFT code, HSE06 single point with band energies, 2 runs (6 atoms, 147 k-points): 45 s (bands at 1 k-point) and 72 s (bands at 3 k-points) on 16 vCPUs (AMD EPYC).", "Our DFT code, HSE06 single point (6 atoms, 147 k-points): 40 s on 16 vCPUs (AMD EPYC).", "Our DFT code, r²SCAN single point with band energies (6 atoms, 144 k-points, bands at 4 k-points): 8 s on 4 vCPUs (AMD EPYC).", "Our DFT code, r²SCAN DFPT permittivity and Born charges with their ground state (6 atoms, 64 k-points): 4.4 min on 4 vCPUs (AMD EPYC).", "Our DFT code, r²SCAN DFPT Γ-point phonons with their ground state (6 atoms, 64 k-points): 14 min on 4 vCPUs (AMD EPYC).", "pydefect, finite-size charge corrections, 7 runs: 2 to 3 s each on 4 vCPUs, summing to 15 s.", "Its runs, timed or not, include those on the perfect crystal, and any on an element, but not those behind its hull of competing phases."]}}